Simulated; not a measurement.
{"property": "binding of a point defect to a dislocation", "host": "AlSb", "host_structure": "zinc-blende", "dislocation": "90° Shockley partial", "burgers_vector": "1/6⟨112⟩, 2.52 Å long", "line": "⟨110⟩", "glide_plane": "{111}", "core": "Al core", "form": "glide set, with the double-period reconstruction", "defect": "Be in place of Al", "series": ["Substitutes for Al, and its vacancy, at the 90° Shockley partial (Al core; double period) in AlSb, by defect", "Be in place of Al at the dislocations of AlSb, by dislocation"], "definition": "The defect's energy in the perfect crystal less that at its best place found at the core, each over the same cell without it, so that a positive value means attraction. The defect is defined by the atoms added and removed, and may take any shape. The main value has the Fermi level at the middle of each method's own gap, and on each side the charge that HSE06 makes stable there, among those found. The cores' own bands keep their filling.", "cell": "A periodic cell of 576 atoms, 17.5 Å long along the line, has two straight dislocations of opposite sign, joined by a ribbon of intrinsic stacking fault. Each lies 21 Å from the nearest other, and the cell was strained to cancel its mean stress, except along the line. The two cores are chemically unlike, and can carry opposite charges, which shifts each one's electrostatic potential. One dislocation takes the defect.", "method": "Plane-wave PAW DFT in our DFT code, at 0 K, with no vibrations or spin–orbit coupling. Every run has a cutoff of 330 eV (the middle of its fade, and below the program's default for many elements), with our DFT code's larger frozen core for Sb, and Gaussian smearing of 0.01 eV. r²SCAN relaxed the structures, at its own lattice. The values in HSE06 and a dielectric-dependent r²SCAN hybrid (9.7% exact exchange, which is 1/ε∞ in r²SCAN) are single points on those. Each supercell's energy follows our DFT code's search for lower electronic states, magnetic ones included. The reference is a perfect supercell of 576 atoms with the same length along the line. Forces are under 0.02 eV/Å, at the k-point (¼, ¼, ¼). Charged cells have Kumagai and Oba's correction, with r²SCAN's static permittivity (a mean of 11.6), and the two cells are aligned by the potential at the atoms farthest from the cores. A charge counts only where our own test finds its carriers bound to the defect, and not spread through the cell or along a core. A carrier that only a hybrid's own relaxation would trap is missed.", "search": "At the core the learned potential PET-MAD made 64 relaxations, from unlike sites and from random leaps. At each charge of the main search another learned potential relaxed 44 starts. DFT relaxed 25 structures: the lowest of those and some sites picked for their strain or bonding, and at other charges its own lowest and some with a bond opened. The perfect crystal was searched likewise, with 3 in DFT.", "known_errors": "This kind of calculation missed its small check against measurements. In Si, r²SCAN binds neutral O 44% and neutral B 90% more strongly than measured, and neutral Au 53% more weakly, though measurements average over sites. A weaker check of sites, mostly against images of nitride alloys, passed with 9 of 10: in eight cases in GaN, AlN and diamond (four from one experiment) r²SCAN puts the solute on the observed side of the core, as its size alone would, and in GaN it picks the dislocation that gathers more Al, but not the one that gathers more Mg. Binding energies in other hosts, and the charge levels, are unchecked. In 15 repeats, a cell with 1.8 times the atoms changed r²SCAN's binding by 0.025 eV (3%) on average, and by up to 0.08 eV (20%) for a charged dopant in GaAs. In 5, a longer line changed it by 0.016 eV (1%) on average. In 29 random cases, two searches from different seeds, one twice as wide and neither with exchanges of atoms, gave main values within 0.05 eV in 25. For a vacancy and an interstitial in SiC they differed by 0.6 and 0.7 eV (19 and 66%). In 6 cases the energy at some charge differed by over 0.1 eV, so the other charges and the levels are less sure. On 67 bindings in 14 semiconductors, r²SCAN in VASP differed by 0.024 eV (2%) on average, and at most by 0.18 eV (43%), for Cu in InP. That leaves out five in which VASP ended in another spin state, and those in which it gave no value. In 58 tests of r²SCAN, PBEsol and RPBE on small cells, these settings gave forces within 0.5% of those at 600 eV with the default cores.", "doubts": ["A charged defect's binding here includes the electrostatic potential of a charged line, which depends on the distance to the other core, and in a real crystal on its screening.", "Some of these results are doubtful; see the notes after them."], "charge": {"at_the_core": -1, "in_the_perfect_crystal": -1}, "binding_energy_eV": {"r²SCAN": -0.23, "HSE06": -0.23, "dielectric-dependent r²SCAN hybrid": -0.24}, "agreement": "All find repulsion. They span 0.01 eV, or 4% of their mean size.", "by_charge": {"+2": {"r²SCAN at the core": "3 Sb at 2.39–2.41 Å, 1.0 μB, but not stable while the clean core is neutral, so the core itself may hold these carriers", "r²SCAN in the perfect crystal": "not calculated"}, "+1": {"r²SCAN at the core": "3 Sb at 2.39–2.41 Å, 0.0 μB", "r²SCAN in the perfect crystal": "leaves holes in a band"}, "0": {"r²SCAN at the core": "4 Sb at 2.45–2.48 Å, 1.0 μB", "r²SCAN in the perfect crystal": "leaves holes in a band"}, "−1": {"r²SCAN at the core": "4 Sb at 2.46–2.48 Å, 0.0 μB", "r²SCAN in the perfect crystal": "4 Sb at 2.50 Å, 0.0 μB", "binding_eV": {"r²SCAN": -0.23, "HSE06": -0.23}}}, "charge_levels": {"about": "Transitions between the charges that count, in eV above the perfect crystal's valence edge, so with no shallow, hydrogen-like ones. HSE06 has only the charges that r²SCAN makes stable, or nearly so, in or near its gap, at the core or in the crystal. The core's are given only within the window in which the clean core stays neutral, as judged by the clean array's bands and by opening a bond to trap two carriers.", "r²SCAN": {"crystal's_gap": 1.52, "in_the_perfect_crystal": "none found", "window": [0.31, 0.85], "at_the_core": {"+1/−1": 0.69}, "binding_eV_with_the_Fermi_level_at_the_window's_ends": [0.54, -0.23]}, "HSE06": {"crystal's_gap": 1.79, "in_the_perfect_crystal": "none found", "window": [0.37, 1.15], "at_the_core": {"+1/−1": 0.88}, "binding_eV_with_the_Fermi_level_at_the_window's_ends": [0.79, -0.23]}}, "by_place": {"about": "r²SCAN's binding at each unlike place that it relaxed, with the charge −1 there and in the perfect crystal. It leaves out 1 where the defect didn't hold that charge or the other dislocation changed, which may be lower.", "columns": ["x from the core's middle (Å)", "y", "the clean site's volume (% over the crystal's)", "nearest atoms", "binding (eV)"], "rows": [[10.1, -10.6, 0.0, "4 Sb at 2.49–2.50 Å", 0.0, "between the dislocations"], [2.4, 3.7, -3.0, "4 Sb at 2.46–2.48 Å", -0.23], [-1.2, 3.8, -4.4, "4 Sb at 2.44–2.48 Å", -0.24], [4.0, -3.4, 2.4, "4 Sb at 2.48–2.64 Å", -0.24], [4.0, -3.4, 3.2, "4 Sb at 2.50–2.60 Å", -0.25], [2.4, 3.8, -5.2, "4 Sb at 2.44–2.49 Å", -0.25], [-0.2, -3.4, 5.9, "4 Sb at 2.51–2.62 Å", -0.32], [-0.7, 0.4, -2.8, "1 Al + 3 Sb at 2.41–2.56 Å", -0.62]]}, "structures_in_r²SCAN": {"about": "Of the main states. Atoms are given in Å from the guest, with z along the line, and at the core y normal to {111}. The crystal's nearest neighbours are 2.68 Å apart. A Löwdin charge depends on its basis, and suits only a comparison of the two places.", "clean_core": {"period_ang": 8.74, "in_8.74_ang_of_line": {"rings_of_3_4_5_or_7_atoms": {"5": 4, "7": 8}, "atoms_without_their_four_usual_neighbours": {"Al bonded to 1 Al and 3 Sb": 4}}, "shortest_and_longest_bonds_ang": {"Al–Sb": [2.62, 2.8], "Al–Al": [2.6, 2.6]}, "least_and_greatest_bond_angle_deg": [91, 136]}, "at_the_core": {"ang_from_the_core's_middle": 4.4, "side": "the extra half-plane's (compressed)", "clean_site's_Voronoi_volume_percent_over_the_crystal's": -3.0, "clean_site's_neighbours": {"Sb": 4}, "electron's_potential_energy_at_the_clean_site_over_the_far_atoms'_eV": 0.4, "nearest_atoms": "4 Sb at 2.46–2.48 Å", "ang_off_its_site": 0.01, "host_atoms_that_moved_over_0.3_bonds": 0, "Lowdin_charge_e": 1.31, "moment_added_to_the_cell_muB": 0.0, "charge_correction_eV": 0.06, "atoms": ["Be 0.00 0.00 0.00", "Sb 1.07 -0.86 -2.04", "Sb -2.32 -0.83 -0.07", "Sb 1.14 -0.72 2.07", "Sb 0.03 2.48 0.03", "Al -3.61 0.04 2.08", "Al 3.59 -0.05 -2.12", "Al 0.87 -3.54 -2.08", "Al 0.70 -3.30 2.54", "Al -3.62 0.06 -2.18", "Al 3.64 0.02 2.23", "Al 2.47 3.49 0.06", "Al -1.15 3.51 2.16", "Al -1.16 3.56 -2.09", "Al 0.01 0.09 -4.29", "Al 0.00 0.09 4.32", "Al -3.17 -3.30 -0.71", "Sb 1.81 -4.40 0.27"]}, "in_the_perfect_crystal": {"nearest_atoms": "4 Sb at 2.50 Å", "ang_off_its_site": 0.0, "host_atoms_that_moved_over_0.3_bonds": 0, "Lowdin_charge_e": 1.3, "moment_added_to_the_cell_muB": 0.0, "charge_correction_eV": 0.06, "atoms": ["Be 0.00 0.00 0.00", "Sb -2.35 -0.83 0.00", "Sb 0.00 2.50 0.00", "Sb 1.18 -0.83 2.04", "Sb 1.18 -0.83 -2.04", "Al -2.51 -3.49 0.00", "Al 1.26 -3.49 2.17", "Al -3.73 -0.01 -2.13", "Al 1.25 -3.49 -2.17", "Al -3.73 -0.01 2.13", "Al 2.46 3.53 0.00", "Al 3.71 -0.01 2.17", "Al -1.23 3.53 2.13", "Al -1.23 3.53 -2.13", "Al 3.71 -0.01 -2.17", "Al 0.03 -0.01 -4.31", "Al 0.03 -0.02 4.31"]}}, "notes_on_the_results": {"doubts": ["At the main charge, a state 0.10 eV lower in r²SCAN was set aside, as the other dislocation's bonds had changed in it.", "The defect is hardly bound or is repelled, so the value is only that of the best place tried, 4 Å from the core's middle, and would tend to zero farther out."]}, "run_times": ["r²SCAN relaxation of the host alone in the dipole's cell, with a search for lower electronic states, in our DFT code (576 atoms): 659 s on 32 vCPUs (AMD EPYC).", "a search of a defect's sites and shapes, with the learned potential PET-MAD, 2 runs (576 atoms): 134 to 214 s each on 16 vCPUs (AMD EPYC, Intel Xeon).", "r²SCAN relaxation of the defect in the dipole's cell, with a search for lower electronic states, in our DFT code, 24 runs (576 atoms): 34 to 104 s each on one H100.", "r²SCAN relaxation of the defect in the dipole's cell, with a search for lower electronic states, in our DFT code (576 atoms): 904 s on 32 vCPUs (Intel Xeon 6975P-C).", "relaxations with a learned potential, and not DFT, 8 runs (576 atoms): 4 to 11 s each on one shared H100.", "r²SCAN relaxation of the host after the guest has left, in the dipole's cell, with a search for lower electronic states, in our DFT code, 2 runs (576 atoms): 61 to 64 s each on one H100.", "HSE06 single point of the defect in the dipole's cell, with a search for lower electronic states, in our DFT code, 3 runs (576 atoms): 63 to 67 s each on one H100.", "HSE06 single point of the host alone in the dipole's cell, with a search for lower electronic states, in our DFT code (576 atoms): 63 s on one H100.", "r²SCAN relaxation of carriers that the clean core traps, in the dipole's cell, with a search for lower electronic states, in our DFT code, 2 runs (576 atoms): 35 to 84 s each on one H100.", "HSE06 single point of carriers that the clean core traps, in the dipole's cell, with a search for lower electronic states, in our DFT code (576 atoms): 69 s on one H100.", "dielectric-dependent r²SCAN hybrid single point of the defect in the dipole's cell, with a search for lower electronic states, in our DFT code (576 atoms): 91 s on one H100.", "dielectric-dependent r²SCAN hybrid single point of the host alone in the dipole's cell, with a search for lower electronic states, in our DFT code (576 atoms): 90 s on one H100.", "r²SCAN relaxation of the host alone in the perfect supercell, with a search for lower electronic states, in our DFT code (576 atoms): 31 s on one H100.", "r²SCAN relaxation of the defect in the perfect supercell, with a search for lower electronic states, in our DFT code, 3 runs (576 atoms): 36 to 69 s each on one H100.", "HSE06 single point of the defect in the perfect supercell, with a search for lower electronic states, in our DFT code (576 atoms): 64 s on one H100.", "HSE06 single point of the host alone in the perfect supercell, with a search for lower electronic states, in our DFT code (576 atoms): 67 s on one H100.", "dielectric-dependent r²SCAN hybrid single point of the defect in the perfect supercell, with a search for lower electronic states, in our DFT code (576 atoms): 93 s on one H100.", "dielectric-dependent r²SCAN hybrid single point of the host alone in the perfect supercell, with a search for lower electronic states, in our DFT code (576 atoms): 93 s on one H100."]}